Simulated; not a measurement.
{"formula": "TiVRh6", "space_group": "P4/mmm", "property": "orbital make-up of the electronic states", "method": {"name": "r²SCAN, with Löwdin's projections of the states", "program": "our DFT code", "known_error": "In our tests on 61 crystals, our DFT code and VASP agreed within 0.05 eV on a centre and 1 point on a share nine times in ten, but another choice of orbitals often changes a share by 10 to 60% of itself, and typically moves a centre by 0.1 eV, or by 0.3 for an early metal's d and 0.7 for a metal's p."}, "notes": ["Our DFT code projects the states on free atoms' orbitals, made orthogonal by Löwdin's method, and our own script averages over energy, so counts and shares are approximate.", "A shell's centre is the mean energy of the middle 80% of its filled states, over all its element's atoms, and its marks are the means around their 10% and 90% points. Its count includes its share of the bonds, so a formally empty shell has one too.", "Energies are from the Fermi level, and states are counted down to −12 eV, or −17 for Ti 3d and V 3d. A shell may have gaps between its marks, so its centre is a mean and needn't be a level. Weight in a distant band can pull a mark far out, and the centre too.", "Densities of states are of both spins, and are converged to about 5%, except beside narrow peaks and in dips. Those at the Fermi level are averaged over about 0.1 eV, so beside a steep edge they take in its tail.", "The rest of the states lies in shells that aren't named, such as most elements' outer s, or in no orbital, as between the atoms. Most metals' empty p shells aren't projected on, so their neighbours' counts and shares take in part of that weight."], "values": {"filled_shells": {"Ti 3d": {"electrons_per_atom": 2.7, "centre_eV": -2.43, "lower_mark_eV": -4.9, "upper_mark_eV": -0.4}, "V 3d": {"electrons_per_atom": 3.7, "centre_eV": -2.32, "lower_mark_eV": -5.0, "upper_mark_eV": -0.4}, "Rh 4d": {"electrons_per_atom": 8.2, "centre_eV": -3.01, "lower_mark_eV": -5.1, "upper_mark_eV": -0.9}}, "states_at_the_fermi_level_per_eV_per_atom": 0.58, "mean_states_per_eV_per_atom_in_ranges_from_the_fermi_level": {"−1.5 to 0 eV": 1.2, "−0.3 to 0 eV": 0.74, "0 to 0.3 eV": 0.53, "0 to 1.5 eV": 1.02}, "shares_at_the_fermi_level_percent": {"Rh 4d": 67, "V 3d": 13, "Ti 3d": 7, "the rest": 14}, "states_at_the_fermi_level_per_eV_per_atom_of_its_element": {"Ti 3d": 0.31, "V 3d": 0.59, "Rh 4d": 0.52}}, "structure": {"cell": {"a": 3.797, "c": 7.597}, "sites": [["Ti", "1a", 0, 0, 0], ["V", "1b", 0, 0, 0.5], ["Rh", "1c", 0.5, 0.5, 0], ["Rh", "1d", 0.5, 0.5, 0.5], ["Rh", "4i", 0, 0.5, 0.2557]], "relaxed_in": "r²SCAN", "starting_structure": "a calculated one from the Alexandria database"}, "ground_state": {"method": "r²SCAN", "program": "our DFT code", "energy_above_hull_meV_per_atom": 0, "magnetic_order": "none"}, "notes_on_the_results": {"notes": ["Within 1.5 eV of the Fermi level the density of states, per eV and atom and averaged over about 0.1 eV, is highest (1.83) at +1.20 eV. Within 1.5 eV of the Fermi level it is lowest (0.50) at +0.25 eV."]}, "run_times": {"this_property": ["Our DFT code, r²SCAN single point with density of states (8 atoms, 405 k-points, 2,601-point k-mesh for the density of states): 43 s on 4 vCPUs (AMD EPYC)."]}}